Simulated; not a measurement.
{"formula": "PtGe", "space_group": "Pnma", "property": "relaxed structure and ground state", "method": {"name": "rVV10", "program": "VASP 6.6.1", "in_general": "The crystal is relaxed with density functional theory in VASP, a plane-wave PAW code, using rVV10, a nonlocal van der Waals functional, with spin. DFT starts from a learned potential's guess (PET-MAD or PET-OMat) where that lies near the starting structure, and from the starting structure too where the guess goes far. A few collinear magnetic orders are tried wherever a moment survives, and the relaxation keeps the starting symmetry unless such an order lowers it. All this is at 0 K, for perfectly ordered crystals, without zero-point energy, spin–orbit coupling or a Hubbard U. VASP gives the energies, forces and stresses, and our own optimiser moves the atoms and the cell, with the stress corrected for the finite cutoff."}, "structure": {"cell": {"a": 5.918, "b": 3.794, "c": 6.253}, "sites": [["Pt", "4c", 0.0028, 0.25, 0.1941], ["Ge", "4c", 0.3115, 0.25, 0.912]], "relaxed_in": "rVV10", "starting_structure": "a measured one from the Crystallography Open Database", "before_relaxation": {"space_group": "Pnma", "cell": {"a": 5.719, "b": 3.697, "c": 6.084}, "sites": [["Pt", "4c", 0.0005, 0.25, 0.1908], ["Ge", "4c", 0.315, 0.25, 0.91]]}}, "values": {"volume_Å3_per_atom": 17.55, "density_g_per_cm3": 12.66, "formation_energy_eV_per_atom": -0.407, "band_gap_eV": 0.0, "magnetic_order": "none"}, "measured": ["Measured at an unlisted temperature: a = 5.719 Å, b = 3.697 Å and c = 6.084 Å (Graeber et al., Acta Crystallographica B 29, 1991, 1973; COD 2107071). The relaxed volume is 9.1% larger. In the measured cell, the relaxed fractional coordinates put every atom within 0.03 Å of its measured place."], "notes_on_the_results": {"notes": ["Relaxed PtGe: space group Pnma, 8 atoms in the primitive cell, 17.55 Å³ per atom, 12.66 g/cm³", "Neighbours: Pt has 6 Ge at 2.54 to 2.74 Å and 4 Pt (2 at 3.04 and 2 at 3.08 Å). Ge has 6 Pt at 2.54 to 2.74 Å. The shortest Ge–Ge distance is 3.13 Å.", "Formation energy: −0.407 eV per atom, from fcc Pt (space group Fm-3m) and Ge (space group Fd-3m).", "Magnetism: no moments. No lower state came from starting with parallel spins.", "Band gap (rVV10): none, so it is a metal. Its electrons could fill whole bands, but these overlap the next by at least 1.30 eV. The density of states at the Fermi level, averaged over about 0.1 eV, is 0.29 per eV per atom."]}, "run_times": {"this_calculation": ["VASP, rVV10 single point, 4 runs (8 atoms): from 89 s (168 k-points, light settings) to 2.6 min (45 k-points, spin-polarised, light settings) on 16 vCPUs (AMD EPYC), summing to 7.4 min.", "The learned potential PET-OMat, finite-difference Hessian to precondition DFT's relaxation, 2 runs (8 atoms): 9 to 10 s each on 4 vCPUs (AMD EPYC).", "VASP, rVV10 relaxation, 2 runs (8 atoms, 5 steps): 5.0 min (320 k-points) and 7.7 min (144 k-points) on 16 vCPUs.", "VASP, rVV10 single point with band energies (8 atoms, 320 k-points, bands at 141 k-points): 3.0 min on 16 vCPUs (AMD EPYC).", "Together these used 6.2 vCPU-hours."]}}